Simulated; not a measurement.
{"formula": "Sr2YCu2AlO7", "space_group": "Ima2", "property": "altermagnetism and spin splitting", "method": {"name": "r²SCAN+U (U = 3 eV on Cu)", "program": "dft", "known_error": "Its classing of a given order agreed with a second analysis for all 137 antiferromagnets in our tests, and r²SCAN overstated the largest splitting by 40% in the one metal that we set against photoemission (Yang et al., arXiv:2405.12575)."}, "notes": ["These values belong to the calculated collinear order, which may well not be the real one, and another order would have others.", "The remaining notes are on the crystal's structure and ground state.", "In our tests on ten oxides and oxychlorides of divalent Cu, the gap in r²SCAN with a U missed measured ones by 0.4 eV on average, and was from 1.0 too narrow to 0.4 too wide.", "r²SCAN+U can choose the wrong magnetic order, or give one to a crystal that really has none."], "caution": "Some of these results are doubtful; see the notes after them.", "values": {"is_altermagnet": true, "largest_spin_moment_within_a_sphere_μB": 0.6, "wave_type": "d", "mean_splitting_in_the_top_1_eV_of_filled_states_eV": 0.008, "mean_splitting_in_the_bottom_1_eV_of_empty_states_eV": 0.004, "largest_splitting_in_those_filled_states_eV": 0.057, "is_clearly_below_other_sorts_of_order": false, "best_other_order_less_best_altermagnet_meV_per_magnetic_atom": 0.0}, "structure": {"cell": {"a": 22.457, "b": 5.501, "c": 5.376}, "sites": [["Sr", "8c", 0.1527, 0.0174, 0], ["Y", "4a", 0, 0, 0.0026], ["Cu", "8c", 0.0745, -0.0005, 0.5037], ["Al", "4b", 0.25, 0.5743, 0.9675], ["O", "4b", 0.25, 0.6495, 0.6431], ["O", "8c", 0.0625, 0.2432, 0.2474], ["O", "8c", 0.066, 0.7436, 0.2603], ["O", "8c", 0.1799, 0.0524, 0.5245]], "relaxed_in": "r²SCAN+U (U = 3 eV on Cu)", "starting_structure": "a calculated one from the Materials Project"}, "ground_state": {"method": "r²SCAN+U", "program": "dft", "energy_above_hull_meV_per_atom": 6, "magnetic_order": "antiferromagnetic"}, "notes_on_the_results": {"notes": ["In the calculated order, spins are opposed in all of the Cu–Cu pairs at 3.34 Å and in all at 3.85 Å. The real crystal's pattern can be another.", "It is an altermagnet, of d-wave type. No translation or inversion takes one spin's atoms to the other's, but a twofold rotation does. So the two spins' bands are split, with a sign that changes across two surfaces through Γ. Of the orders that were searched, the best that isn't an altermagnet lies within 0.5 meV per Cu of it, which is too close to rank. That compares the best order of each sort on the structure and k-points of the search's rougher runs, and so leaves out what each gains by relaxing. The two oppose about the same shares of the near pairs of spins, so a list of orders by those shares may show them as one. An order that alternates from cell to cell is no altermagnet. For each of the 4 distinct ways to double the cell, the one that is most like this order was also run, with no atom moved from this order's own relaxed structure. The lowest of those, which alternates across the (100) planes, lies within 0.5 meV per Cu of it, which is too close to rank. The energy that is given for the best other order counts the lowest of the doubled cells too.", "The splittings leave out spin–orbit coupling, and are between each band and the same band of the other spin at its k-point. A mean splitting is over a mesh of 251 k-points that is skewed to keep off the planes where symmetry allows no splitting. The largest splitting found in the top 1 eV of the filled states is 0.057 eV, between −0.78 and −0.72 eV from the valence top, at a point near k = (0.89, 0.2, 0.12). Bands are paired in order of energy, which understates a splitting where they cross. Here k is in the reciprocal axes of the conventional cell."]}, "run_times": {"this_property": ["r²SCAN+U single point with band energies (26 atoms, 147 k-points, bands at 125 k-points, spin-polarised): 98 s on 16 vCPUs (AMD EPYC).", "r²SCAN+U single point, 5 runs (spin-polarised): from 35 s (26 atoms, 72 k-points) to 99 s (52 atoms, 36 k-points) on 16 vCPUs (AMD EPYC), summing to 5.7 min.", "Together these used 1.9 vCPU-hours."]}}